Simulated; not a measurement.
{"formula": "Mg4ZnO5", "space_group": "C2/m", "property": "point defect", "of": {"defect": "Cl on O's site", "site": ["O", "4i", 0.3974, 0, 0.1022]}, "method": {"name": "r²SCAN supercell at one k-point, searched from several starting structures in PBEsol, corrected for its size, and set against HSE06's band edges", "program": "VASP 6.6.1, with our DFT code for the band edges and the permittivity, and pydefect 0.10.1 for the correction", "known_error": "Twenty donors' levels were 0.15 eV from measured ones on average, but the seven deeper than 0.1 eV were 0.4 off and the worst 1.4; formation energies were 0.5 eV off for Schottky and Frenkel pairs, nearly all in halides, and a like calculation of neutral oxygen vacancies was 0.8 eV off."}, "notes": ["Charges from +1 to −1 were calculated, in a supercell of 100 atoms whose images lie 9.9 Å apart. There, at one mean-value k-point, away from Γ, VASP relaxed twelve defect structures with PBEsol, and then, with r²SCAN, the best at each charge that the defect held. A relaxation stops, often at its first step in the second functional, once it is predicted to gain under 4 meV more in the first or 8 meV in the second, and that gain is counted. One that runs out of steps may have up to 50 meV left. The size correction (after Kumagai and Oba) uses a static permittivity of 11.5 to 12.3 by axis. Of three sites it is on the one that is lowest at a charge of +1, by 0.19 and 0.22 eV in PBEsol. Its other charges were started only there, and on another site its levels may differ.", "The remaining notes are on the crystal's structure and ground state.", "The gap in r²SCAN is typically 20 to 30% too narrow, by our tests."], "caution": "Some of these results are doubtful; see the notes after them.", "structure": {"cell": {"a": 9.89, "b": 2.984, "c": 7.304, "beta": 119.53}, "sites": [["Mg", "4i", 0.2017, 0, 0.7996], ["Mg", "4i", 0.4016, 0, 0.602], ["Zn", "2a", 0, 0, 0], ["O", "2c", 0, 0, 0.5], ["O", "4i", 0.2013, 0, 0.303], ["O", "4i", 0.3974, 0, 0.1022]], "relaxed_in": "r²SCAN", "starting_structure": "a calculated one from the Alexandria database"}, "values": {"host_band_gap_eV": 5.4, "stable_charges": [1, 0], "further_charges_may_be_stable": true, "transition_levels": [{"charges": "+1/0", "above_valence_band_eV": null, "below_conduction_band_eV": null}], "formation_energy_with_fermi_level_at_valence_band_top_eV": {"+1": -0.12, "0": null}, "formation_energy_with_fermi_level_in_mid_gap_eV": 2.58, "growth_for_these_energies": {"favours_the_defect": "most", "chemical_potentials_from_elements_at_0_K_eV": {"Cl": -2.07, "O": -3.27}, "in_equilibrium_with": ["the phases into which the crystal would decompose, in its place", "elemental Zn", "solid ZnO from the Materials Project", "solid ZnCl₂ from the Materials Project"]}}, "ground_state": {"method": "r²SCAN", "program": "our DFT code", "energy_above_hull_meV_per_atom": 18, "magnetic_order": "none"}, "notes_on_the_results": {"notes": ["Aligned by the mean electrostatic potential, HSE06's valence-band top lies 0.93 eV below r²SCAN's, and its conduction-band bottom 0.14 eV above r²SCAN's, whose gap is 4.33 eV with the supercell's settings. Unless it is said below, a deep level stays put while those edges move, so its depth changes by that edge's shift.", "The level (+1/0) isn't settled: at a charge of 0, the search for a trapped electron found only one that has at most a quarter of its orbital on any one atom, and whose depth this method can't give. It isn't known whether the defect can turn negative.", "At a charge of +1, it has 4 Mg at 2.33 Å and 2 Zn at 2.33 Å, where O had 4 Mg at 2.10 Å and 2 Zn at 2.14 Å.", "These energies put the crystal 18 meV per atom above its competing phases of other formulas, which is within the functional's error, so it is taken as level with them, which narrows the chemical potentials' range or fixes them.", "At a charge of −1 the extra electrons spread widely from each of the search's usual starting structures that settled in PBEsol, whose conduction band lies too low. So four distorted starting structures were relaxed again at a k-point where that band lies 1.10 eV higher. None gave a settled structure with those electrons localised in the gap. A DX centre isn't ruled out.", "These further numbers aren't settled. At a charge of 0 the search for a trapped electron found one that is bound by 0.11 eV, but only 22% of it lies on its leading atom. The distortion that traps the electron costs 1.38 eV, so that its light would peak at 3.91 eV.", "These numbers aren't settled, and are only for information. With the Fermi level at the valence-band top, the formation energy came out at 5.25 eV or less at a charge of 0. A bound isn't a run's energy, but that of the next charge with a weakly bound carrier added.", "Cl₂ and O₂ are taken as no richer than at 1000 K and 1 bar, and all else is at 0 K. With the Fermi level less than 0.12 eV above the valence-band top its energy is below zero, so it would form until it had pushed the Fermi level back.", "Only the nearest neighbours are listed, so longer bonds may be left out. HSE06 often makes so wide a gap too narrow, by a few tenths of an eV or, in the widest, by over 2 eV, so levels may lie further from one edge or both than is given, and one just inside the true gap may be missed. The edges' error also passes into the formation energies of charged states, and of those with a shallow or localised carrier."]}, "run_times": {"this_property": ["Our DFT code, r²SCAN single point (10 atoms, 108 k-points): 5 s on 4 vCPUs (Intel Xeon 6975P-C).", "Our DFT code, HSE06 single point with band energies (10 atoms, 81 k-points, bands at 4 k-points): 25 s on 16 vCPUs (AMD EPYC).", "Our DFT code, r²SCAN single point with band energies (10 atoms, 225 k-points, bands at 4 k-points): 6 s on 4 vCPUs (AMD EPYC 9R45).", "Our DFT code, r²SCAN DFPT Γ-point phonons, permittivity and Born charges with their ground state (10 atoms, 108 k-points, further k-points of its own for the field's response): 68 s on 4 vCPUs (Intel Xeon Platinum 8488C).", "pydefect, finite-size charge corrections, 14 runs: 2 to 4 s each on 4 vCPUs (AMD EPYC), summing to 39 s.", "Its runs, timed or not, include those on the perfect crystal, and any on an element, but not those behind its hull of competing phases."]}}